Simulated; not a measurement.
{"material": "amorphous Hf₇₂Ta₂₈ oxide", "family": "amorphous high-κ oxides", "design": {"base": "Hf", "second": "Ta", "second_percent": 28, "third": null, "third_percent": 0, "fourth": null, "fourth_percent": 0, "nitrogen": 0}, "nominal_atomic_percent": {"Hf": 22.93, "O": 68.15, "Ta": 8.92}, "method": "One cell of this glass, which learned potentials quenched from the melt and DFT then relaxed. One cell's values scatter about the glass's. Springs kept the hot anions from pairing. So fast a quench leaves more disorder than a real glass has, and the composition may really crystallise or unmix. VASP then calculated the cells in r²SCAN+rVV10 at one k-point, without spin. A cell counts as relaxed if no force is over 0.15 eV/Å. A learned potential proposes how the ions follow a strain or a field, and directions in which it slides are pinned. That can leave one cell's modulus a fifth too high. The moduli are Voigt's averages, an upper bound. Neighbours are counted within 1.32 times the cation's usual distance to its three nearest anions, and their means are over the cations. The mean bond length averages each kind of bond's median. The formation energy is from the elements' crystals and molecules, whose runs had their own cutoff and k-meshes, with no correction. The electrons' responses are plain r²SCAN's. The spectrum is of independent electrons on a finer mesh, with the empty bands raised by HSE06's shift. Tauc's line is fitted where α is 30,000 to 200,000 per cm, and no gap is given where it ends well below the cells' lowest transitions. The index is at 633 nm, from ε∞ in a finite field, with that spectrum's dispersion.", "check_against_measurements": {"summary": "Against measurements on dense films and bulk glasses of oxides and oxynitrides, this method's mean error, and its root-mean-square error in a change, were: density 1% low and 5% (45 cases); Young's modulus 18% low and 21% (29 cases); index 1% high and 3% (34 cases); dielectric constant κ 3% low and 37% (76 cases); Tauc gap 13% low and 23% (31 cases, and 1 with no value). Over amorphous materials of all sorts, they were 1% high and 2% for 50 bond lengths, and 1% high and 13% for 53 coordination numbers. No formation energy or thermal conductivity was compared.", "properties": {"density": {"bar": "met", "least_change_taken_as_resolved": "12%"}, "Young's modulus": {"bar": "missed, with an error in a change of 21% (23% among films), against a bar of 11% and 64% for predicting no change", "least_change_taken_as_resolved": "26%"}, "refractive index": {"bar": "missed, with an error in a change of 4.1% among films, against a bar of 3.5% and 19% for predicting no change", "least_change_taken_as_resolved": "7%"}, "dielectric constant κ": {"bar": "missed, with an error in a change of 37% (45% among films), against a bar of 15% and 90% for predicting no change", "least_change_taken_as_resolved": "57%"}, "Tauc gap": {"bar": "missed, with an error in a change of 23%, against a bar of 9% and 39% for predicting no change", "least_change_taken_as_resolved": "26%"}, "mean bond length": {"bar": "missed, with an error in a change of 2.7% among films, against a bar of 2% and 22% for predicting no change", "least_change_taken_as_resolved": "4%"}, "mean coordination number": {"bar": "missed, with an error in a change of 13% (15% among films), against a bar of 10% and 69% for predicting no change", "least_change_taken_as_resolved": "17%"}}}, "atoms_in_the_cell": {"Hf": 23, "O": 66, "Ta": 8}, "density_g_per_cm3": 9.058, "youngs_modulus_gpa": 129.062, "mean_coordination": 6.355, "mean_bond_length_angstrom": 2.081, "formation_energy_ev_per_atom": -3.527, "bulk_modulus_gpa": 94.936, "shear_modulus_gpa": 50.675, "failures": [], "structure_from_the_learned_potential": {"cubic_cell_side_angstrom": 10.71, "positions_angstrom": {"Hf": [[7.731, 0.269, 1.904], [2.442, 6.899, 0.947], [1.26, 5.613, 3.773], [10.689, 9.895, 1.435], [8.005, 4.368, 10.063], [5.864, 6.274, 1.648], [0.666, 3.091, 1.132], [1.618, 0.97, 3.594], [2.694, 3.431, 5.827], [10.453, 7.739, 6.586], [7.891, 6.417, 4.294], [0.635, 0.393, 6.597], [6.777, 3.365, 2.804], [1.824, 9.286, 9.222], [3.875, 10.449, 0.976], [4.293, 0.442, 7.822], [5.276, 4.282, 8.024], [9.719, 3.288, 4.319], [8.009, 8.443, 9.987], [7.916, 2.129, 7.22], [4.648, 5.853, 4.679], [6.234, 1.428, 10.113], [4.664, 7.606, 9.598]], "O": [[8.36, 6.946, 2.395], [9.377, 0.95, 0.842], [9.668, 4.218, 0.778], [9.258, 10.183, 3.171], [6.384, 7.535, 0.085], [9.931, 9.694, 5.769], [9.709, 0.872, 7.733], [7.75, 0.775, 5.809], [7.133, 4.813, 1.186], [6.316, 6.198, 5.905], [6.619, 10.473, 3.602], [6.014, 7.02, 3.512], [2.964, 4.698, 4.197], [1.322, 9.68, 2.985], [4.174, 1.044, 10.009], [2.43, 3.039, 0.179], [4.568, 6.064, 8.471], [6.386, 8.215, 8.384], [8.499, 2.151, 3.237], [0.369, 2.026, 9.849], [0.803, 3.242, 3.166], [8.589, 9.248, 1.018], [8.902, 7.96, 8.098], [0.84, 4.454, 5.514], [0.531, 6.19, 7.485], [9.568, 4.372, 8.76], [4.176, 5.993, 0.562], [3.883, 9.345, 8.723], [1.716, 4.239, 8.655], [0.278, 7.714, 1.278], [8.927, 6.369, 6.084], [8.181, 2.317, 9.383], [1.138, 5.337, 1.568], [2.335, 7.437, 9.721], [2.011, 10.201, 5.315], [9.955, 5.38, 3.441], [0.846, 7.381, 4.86], [2.145, 0.532, 8.254], [3.767, 2.604, 7.839], [3.935, 8.464, 0.828], [3.092, 1.806, 4.85], [4.049, 9.459, 3.548], [5.659, 2.191, 3.965], [7.792, 10.525, 9.62], [0.121, 1.432, 4.89], [6.668, 3.521, 6.882], [2.571, 7.106, 2.963], [7.642, 8.374, 5.337], [3.58, 0.94, 2.568], [5.26, 4.746, 2.968], [9.392, 3.304, 6.339], [10.457, 9.789, 9.913], [7.195, 5.56, 8.529], [1.19, 2.488, 7.132], [0.886, 9.134, 7.491], [4.759, 0.053, 5.94], [4.269, 4.555, 6.236], [3.586, 7.424, 5.362], [5.931, 10.562, 0.83], [7.799, 4.421, 4.195], [1.939, 10.095, 0.343], [6.939, 2.089, 1.209], [6.13, 1.091, 8.094], [5.997, 3.483, 9.756], [8.904, 6.51, 10.502], [0.814, 1.152, 1.793]], "Ta": [[2.173, 2.456, 9.119], [8.315, 10.031, 4.828], [9.512, 0.744, 9.648], [9.801, 6.174, 1.426], [4.847, 0.542, 4.141], [0.143, 4.367, 7.469], [7.365, 6.97, 7.302], [2.555, 8.608, 4.32]]}}, "structure_relaxed_by_dft": {"cubic_cell_side_angstrom": 10.661, "positions_angstrom": {"Hf": [[7.688, 0.247, 1.864], [2.486, 6.791, 0.93], [1.259, 5.526, 3.723], [10.64, 9.853, 1.434], [7.951, 4.355, 10.007], [5.923, 6.321, 1.666], [0.637, 3.075, 1.121], [1.63, 0.955, 3.61], [2.667, 3.409, 5.857], [10.41, 7.687, 6.536], [7.842, 6.356, 4.269], [0.607, 0.375, 6.592], [6.772, 3.352, 2.753], [1.818, 9.234, 9.186], [3.801, 10.367, 1.083], [4.26, 0.416, 7.72], [5.266, 4.289, 7.944], [9.663, 3.233, 4.339], [8.012, 8.426, 9.914], [7.844, 2.103, 7.189], [4.594, 5.852, 4.648], [6.116, 1.436, 10.073], [4.662, 7.595, 9.556]], "O": [[8.14, 6.84, 2.3], [9.374, 0.954, 0.876], [9.588, 4.217, 0.821], [9.227, 10.121, 3.154], [6.369, 7.582, 0.09], [9.89, 9.624, 5.722], [9.623, 0.818, 7.702], [7.731, 0.781, 5.749], [7.054, 4.763, 1.135], [6.301, 6.087, 5.846], [6.6, 10.388, 3.568], [5.946, 7.064, 3.536], [2.959, 4.621, 4.182], [1.326, 9.634, 2.971], [4.054, 1.08, 9.959], [2.407, 3.088, 0.195], [4.618, 6.096, 8.378], [6.393, 8.219, 8.346], [8.462, 2.104, 3.215], [0.382, 2.022, 9.808], [0.74, 3.317, 3.162], [8.573, 9.183, 1.032], [8.871, 7.913, 8.038], [0.807, 4.421, 5.488], [0.565, 6.177, 7.47], [9.608, 4.361, 8.817], [4.239, 5.97, 0.534], [3.869, 9.307, 8.679], [1.835, 4.208, 8.529], [0.28, 7.674, 1.295], [8.895, 6.32, 6.049], [8.138, 2.326, 9.318], [1.125, 5.29, 1.539], [2.347, 7.388, 9.68], [2.006, 10.135, 5.302], [9.879, 5.519, 3.422], [0.914, 7.353, 4.829], [2.13, 0.502, 8.207], [3.773, 2.554, 7.744], [3.893, 8.404, 0.835], [3.098, 1.762, 4.918], [3.996, 9.475, 3.365], [5.652, 2.172, 3.908], [7.715, 10.52, 9.698], [0.116, 1.438, 4.885], [6.58, 3.452, 6.767], [2.64, 7.001, 2.965], [7.59, 8.305, 5.358], [3.524, 1.048, 2.582], [5.303, 4.767, 2.993], [9.338, 3.293, 6.369], [10.37, 9.735, 9.858], [7.183, 5.498, 8.443], [1.157, 2.44, 7.137], [0.858, 9.077, 7.475], [4.789, 10.617, 5.877], [4.171, 4.615, 6.248], [3.644, 7.5, 5.374], [5.81, 10.555, 0.881], [7.818, 4.362, 4.17], [1.891, 10.058, 0.349], [6.954, 2.081, 1.156], [6.097, 1.029, 8.067], [5.932, 3.463, 9.681], [8.84, 6.488, 10.436], [0.827, 1.174, 1.825]], "Ta": [[2.226, 2.415, 9.097], [8.258, 9.963, 4.789], [9.458, 0.78, 9.624], [9.733, 6.157, 1.423], [4.823, 0.538, 4.102], [0.163, 4.347, 7.46], [7.309, 6.957, 7.233], [2.54, 8.549, 4.293]]}}, "run_times": ["melt and quench on the learned potential PET-MAD-S 1.6 (with VASP's single points, to correct its pressure), 3 runs (97 atoms): 5,925 to 6,952 s each on 4 vCPUs (AMD EPYC).", "r²SCAN+rVV10 relaxation in VASP, 6 runs (97 to 104 atoms): 381 to 1,076 s each on 16 vCPUs (AMD EPYC).", "r²SCAN response to a field in VASP, 4 runs (97 to 104 atoms): 1,697 to 2,866 s each on 16 vCPUs (AMD EPYC, Intel Xeon).", "r²SCAN+rVV10 force constants in VASP, 4 runs (97 to 104 atoms): 617 to 959 s each on 16 vCPUs (AMD EPYC).", "r²SCAN+rVV10 elastic constants in VASP, 5 runs (97 to 104 atoms): 757 to 1,112 s each on 16 vCPUs (AMD EPYC, Intel Xeon).", "HSE06 levels in VASP, 4 runs (97 to 104 atoms): 147 to 296 s each on 16 vCPUs (AMD EPYC, Intel Xeon).", "r²SCAN optical spectrum in VASP, 4 runs (97 to 104 atoms): 564 to 1,309 s each on 16 vCPUs (AMD EPYC, Intel Xeon).", "melt and quench on the learned potential PET-MAD-S 1.6, 3 runs (104 atoms): 3,998 to 4,305 s each on 4 vCPUs (Intel Xeon).", "r²SCAN+rVV10 elastic constants in VASP, with no result: 969 s on 16 vCPUs (Intel Xeon)."]}